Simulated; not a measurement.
{"step": "Al(CH3CH(CH2)CH3)2* → Al(CH3CH(CH2)CH3)* + CH3CH(CH2)CH3*", "abbreviations": {"CH3CH(CH2)CH3": "isobutyl, C4H9"}, "face": "RuAl(100)", "about": "Part of a network of reactions for the thermal atomic layer deposition of RuAl on itself. The slab was cut from the crystal at rev-vdW-DF2's lattice (a = 2.993 Å), and is 8.8 Å thick, with its lowest 57% of atoms held and Al outermost. In rev-vdW-DF2 it had the lowest surface energy of 8 endings of 5 low-index faces that aren't polar, each in its smallest cell, at chemical potentials midway between those of the film's equilibria with its two neighbouring solids. In rev-vdW-DF2's tests of this slab with Cl, CO and an adatom, a finer k-mesh than the energies' moved an energy of adsorption by up to 0.02 eV (0.9%), a wider cell (where the site was the same) by 0.02 eV (0.9%), and more held layers by 0.02 eV (1.2%), where the percentages are of those energies' mean size.", "method": "Plane-wave PAW DFT in our DFT code. rev-vdW-DF2 made the structures and vibrations, from starts that learned potentials proposed, and r²SCAN+rVV10, optB88-vdW and RPBE are single points on those structures. optB88-vdW is close kin to rev-vdW-DF2, so their agreement shows little, and RPBE has no dispersion, so it binds large fragments too weakly. A star marks what is adsorbed. Each fragment is alone in its cell on a clean face, where a film that grows is crowded and rough. Energies are electronic, with no zero-point energy unless they say so. The slab is Al48Ru36, with its lowest 48 atoms held, in a cell of 1.07 nm² by 30 Å, with a dipole correction. Its k-mesh is 2×2 shifted for structures and 3×3 for energies, which are extrapolated from a Gaussian smearing of 0.2 eV. Each energy had a search for lower electronic states. rev-vdW-DF2's also tested for a magnet, and the other methods have spin only where it found one. Wavenumbers are with the slab held still, so by the reduced mass the stretch of a bond to one of its atoms is too low, by up to about half where that atom is much the lighter. Reactants and products are each at their lowest found, and apart, from runs that aren't among those timed here. Atoms count as bonded within 1.22 times the sum of their covalent radii plus 0.1 Å, and hollows of different stacking aren't told apart.", "search": "The learned potential PET-MAD began 18 scans and 40 guesses with the bonds half made, and refined the lowest, which it also tried at 24 other places. Another learned potential climbed from 32 copies of the lowest tops. DFT tried 5 of the lowest paths, and a lower one may exist. Moves between sites and conformers are taken to be faster than the step. One calculator jumped between all these structures, which is the likely cause of any warning on its trajectory's energy.", "known_errors": ["Against 15 barriers of small molecules on Ru, Rh, Ir and NiAl, derived from measurements (three are those of functionals that match molecular beams, one of them RPBE), the mean absolute error was 0.41 eV (46% of the mean size) in rev-vdW-DF2, 0.50 (55%) in r²SCAN+rVV10, 0.35 (39%) in optB88-vdW and 0.16 (18%) in RPBE. On average rev-vdW-DF2 put the 7 from the gas 0.56 eV (77%) too low, the 5 splittings on the surface 0.29 eV (31%) too low and the 3 recombinations 0.28 eV (22%) too high. In rev-vdW-DF2, 29 differences between them of over 0.2 eV (0.87 on average) were 58% off, and 86% had the right sign. So rev-vdW-DF2 missed our pass mark (0.2 eV and 25%, with differences under 50% off and 85% right in sign). RPBE met it. Trends between faces are barely tested. No measured case had a halogen, a precursor or a large ligand, or was on Mo or a silicide.", "In all 26 whole reactions that were checked against tabulated enthalpies (of metal halides, carbonyls and RuO₄), all four methods put the way from the gaseous precursor to the film too far uphill, by a mean 1.6 to 1.9 eV a molecule (47% to 57% of the mean size). Their spread doesn't show this error, and how it's shared among the steps is unknown.", "A random 162 steps were searched again on PET-MAD alone, about three times as hard and from another seed. In rev-vdW-DF2 its top was over 0.1 eV lower (about 14% of a typical barrier) in 24, and that much higher in 11. Only 10 of the lower ones were converged saddles that lead to the products, and those were at most 0.5 eV lower.", "As a test of the program alone, VASP made r²SCAN+rVV10 single points on the same structures for 1099 steps of smaller fragments without spin. Its barriers differed from our DFT code's by a mean 0.004 eV (0.6% of their mean size), and by at most 0.03."], "outcome": "The top is a saddle that was converged on DFT's forces, with a negative curvature along its mode. DFT relaxations from its two sides gave the structures before and after it. Those could stop at 0.05 eV/Å, so either may be a shelf and no true minimum.", "top_above_the_reactants_eV": {"rev-vdW-DF2": 0.6, "r²SCAN+rVV10": 0.89, "optB88-vdW": 0.56, "RPBE": 0.57, "range": "0.33 eV, 50% of their mean size (0.33 eV without RPBE)"}, "reaction_energy_eV": {"rev-vdW-DF2": 0.31, "r²SCAN+rVV10": 0.58, "optB88-vdW": 0.34, "RPBE": 0.12, "range": "0.46 eV, 136% of their mean size (0.27 eV without RPBE)", "signs": "agree"}, "rates": {"about": "By transition-state theory, at kT/h over the highest in free energy of the top and the two sides, with no tunnelling, diffusion or count of equivalent paths. Where two fragments meet, a constant is per site, and is to be multiplied by both coverages. The adsorbate's atoms vibrate harmonically on a rigid slab, with imaginary modes and those under 50 cm⁻¹ raised to that, which understates the entropy of what is loosely bound.", "°C": [200, 300, 400], "forward": {"rev-vdW-DF2_zero_point_change_to_the_top_eV": -0.04, "rev-vdW-DF2_prefactor_over_the_top_at_300_°C_per_s": "7.4e+12", "log10_rate_constant_per_s": {"rev-vdW-DF2": [6.8, 7.9, 8.7], "r²SCAN+rVV10": [3.7, 5.4, 6.5], "optB88-vdW": [7.3, 8.3, 9.0], "RPBE": [7.2, 8.2, 8.9], "range": [3.6, 2.9, 2.5], "range_without_RPBE": [3.6, 2.9, 2.5]}}, "backward": {"rev-vdW-DF2_zero_point_change_to_the_top_eV": 0.0, "rev-vdW-DF2_prefactor_over_the_top_at_300_°C_per_s": "2.3e+12", "log10_rate_constant_per_s": {"rev-vdW-DF2": [9.2, 9.7, 10.1], "r²SCAN+rVV10": [9.0, 9.6, 10.0], "optB88-vdW": [10.0, 10.4, 10.7], "RPBE": [7.6, 8.4, 9.0], "range": [2.4, 2.0, 1.7], "range_without_RPBE": [1.0, 0.8, 0.7]}}}, "in_rev-vdW-DF2": {"apart": {"Al(CH3CH(CH2)CH3)2*": "Al to 4 Al and 1 Ru; C to 1 Al", "Al(CH3CH(CH2)CH3)*": "Al to 4 Al and 1 Ru; C to 1 Al", "CH3CH(CH2)CH3*": "C to 1 Al"}, "along_the_path": {"before": {"eV_against_the_top_on_the_structures_mesh": -0.58, "parting_Al1–C15_Å": 2.1, "bonded": "Al to 4 Al and 1 Ru; C to 1 Al"}, "top": {"eV_against_the_top_on_the_structures_mesh": 0.0, "parting_Al1–C15_Å": 3.29, "bonded": "Al to 2 Al; C to 1 Al"}, "after": {"eV_against_the_top_on_the_structures_mesh": -0.3, "parting_Al1–C15_Å": 4.74, "bonded": "Al to 4 Al; C to 1 Al"}}, "at_the_top": {"bonds_to_the_slab_Å": {"Al1–Al(s)": [2.48, 2.87], "C15–Al(s)": [2.06]}, "own_bonds_Å": {"Al1–C2": 2.03, "C2–C5": 1.54, "C5–C7": 1.53, "C5–C11": 1.53, "C15–C18": 1.54, "C18–C20": 1.53, "C18–C24": 1.53}, "bader_charge_e": -1.13, "bader_charges_e": {"Al1": 0.49, "C2": -0.68, "C5": 0.09, "C7": 0.03, "C11": 0.01, "C15": -0.61, "C18": 0.08, "C20": 0.02, "C24": 0.02}, "work_function_eV": {"clean": 3.36, "with_it": 3.39}, "largest_move_of_a_slab_atom_Å": 0.32, "wavenumbers_cm-1": "31i 29 44 54 61 69 80 88 114 115 135 157 200 236 246 251 271 322 346 362 366 392 413 534 548 579 618 798 799 876 898 919 935 938 941 983 991 1021 1033 1109 1138 1142 1151 1159 1181 1243 1253 1298 1301 1336 1338 1356 1358 1371 1373 1424 1425 1427 1430 1439 1443 1446 1449 2519 2810 2860 2878 2890 2895 2909 2910 2915 2924 2950 2974 2978 2984 2986 2988 2991 3002", "structure_Å": "Al1 0.00 0.00 2.17; C2 1.48 -0.92 3.22; H3 0.92 -1.68 3.80; H4 2.20 -1.49 2.61; C5 2.26 0.00 4.18; H6 1.55 0.64 4.73; C7 3.03 -0.83 5.22; H8 2.34 -1.47 5.81; H9 3.58 -0.19 5.92; H10 3.75 -1.50 4.72; C11 3.24 0.91 3.43; H12 3.78 1.58 4.11; H13 2.72 1.55 2.69; H14 3.99 0.30 2.89; C15 0.39 3.26 2.35; H16 1.33 3.82 2.55; H17 0.51 2.33 2.95; C18 -0.82 4.03 2.89; H19 -1.41 4.45 2.02; C20 -0.42 5.27 3.70; H21 0.23 5.94 3.11; H22 -1.30 5.85 4.02; H23 0.14 4.97 4.60; C24 -1.80 3.15 3.66; H25 -2.71 3.70 3.94; H26 -2.09 2.27 3.06; H27 -1.33 2.78 4.59; Al(s) -1.32 0.46 0.13; Al(s) 1.33 -1.27 -0.02; Al(s) 0.43 2.93 0.31"}}, "run_times": ["a search for a fragment's poses with the learned potential PET-MAD (111 atoms): 1,048 s on 16 vCPUs (AMD EPYC).", "a search for a step's saddles with the learned potential PET-MAD (111 atoms): 1,633 s on 16 vCPUs (AMD EPYC).", "rev-vdW-DF2 search for a saddle and its ends in our DFT code, with the learned potential PET-MAD choosing the steps, 2 runs (111 atoms): 817 to 3,587 s each on 16 vCPUs (AMD EPYC).", "rev-vdW-DF2 relaxation of a slab in our DFT code (84 atoms): 28 s on 16 vCPUs (AMD EPYC).", "rev-vdW-DF2 single point on a slab in our DFT code, with a search for lower electronic states, 3 runs (84 to 111 atoms): 17 to 245 s each on 16 vCPUs (AMD EPYC).", "r²SCAN+rVV10 single point on a slab in our DFT code, with a search for lower electronic states, 2 runs (84 to 111 atoms): 123 to 222 s each on 16 vCPUs (AMD EPYC).", "optB88-vdW single point on a slab in our DFT code, with a search for lower electronic states, 2 runs (84 to 111 atoms): 43 to 52 s each on 16 vCPUs (AMD EPYC).", "RPBE single point on a slab in our DFT code, with a search for lower electronic states, 2 runs (84 to 111 atoms): 26 to 70 s each on 16 vCPUs (AMD EPYC).", "searches for saddles and their ends with a learned potential, and not DFT (111 atoms): 20 s on one shared H100.", "rev-vdW-DF2 force constants of an adsorbate by finite differences in our DFT code, 5 runs (111 atoms): 579 to 777 s each on 16 vCPUs (AMD EPYC)."]}